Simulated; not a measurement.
{"formula": "MgHfNiCu", "space_group": "F-43m", "property": "orbital make-up of the electronic states", "method": {"name": "r²SCAN, with Löwdin's projections of the states", "program": "our DFT code", "known_error": "In our tests on 61 crystals, our DFT code and VASP agreed within 0.05 eV on a centre and 1 point on a share nine times in ten, but another choice of orbitals often changes a share by 10 to 60% of itself, and typically moves a centre by 0.1 eV, or by 0.3 for an early metal's d and 0.7 for a metal's p."}, "notes": ["Our DFT code projects the states on free atoms' orbitals, made orthogonal by Löwdin's method, and our own script averages over energy, so counts and shares are approximate.", "A shell's centre is the mean energy of the middle 80% of its filled states, over all its element's atoms, and its marks are the means around their 10% and 90% points. Its count includes its share of the bonds, so a formally empty shell has one too.", "Energies are from the Fermi level, and states are counted down to −12 eV, or −17 for Hf 5d. A shell may have gaps between its marks, so its centre is a mean and needn't be a level. Weight in a distant band can pull a mark far out, and the centre too.", "Densities of states are of both spins, and are converged to about 5%, except beside narrow peaks and in dips. Those at the Fermi level are averaged over about 0.1 eV, so beside a steep edge they take in its tail.", "The rest of the states lies in shells that aren't named, such as most elements' outer s, or in no orbital, as between the atoms. Most metals' empty p shells aren't projected on, so their neighbours' counts and shares take in part of that weight.", "These states are calculated without spin–orbit coupling, which would split Hf 5d."], "values": {"filled_shells": {"Hf 5d": {"electrons_per_atom": 3.5, "centre_eV": -2.36, "lower_mark_eV": -4.5, "upper_mark_eV": -0.3}, "Ni 3d": {"electrons_per_atom": 8.9, "centre_eV": -1.94, "lower_mark_eV": -2.9, "upper_mark_eV": -1.1}, "Cu 3d": {"electrons_per_atom": 9.7, "centre_eV": -3.57, "lower_mark_eV": -4.1, "upper_mark_eV": -2.6}}, "states_at_the_fermi_level_per_eV_per_atom": 0.63, "mean_states_per_eV_per_atom_in_ranges_from_the_fermi_level": {"−1.5 to 0 eV": 0.6, "−0.3 to 0 eV": 0.63, "0 to 0.3 eV": 0.68, "0 to 1.5 eV": 0.41}, "shares_at_the_fermi_level_percent": {"Hf 5d": 47, "Ni 3d": 22, "Cu 3d": 6, "the rest": 24}, "states_at_the_fermi_level_per_eV_per_atom_of_its_element": {"Hf 5d": 1.19, "Ni 3d": 0.55, "Cu 3d": 0.16}}, "structure": {"cell": {"a": 6.236}, "sites": [["Mg", "4a", 0, 0, 0], ["Hf", "4b", 0.5, 0.5, 0.5], ["Ni", "4c", 0.25, 0.25, 0.25], ["Cu", "4d", 0.75, 0.75, 0.75]], "relaxed_in": "r²SCAN", "starting_structure": "a calculated one from the Alexandria database"}, "ground_state": {"method": "r²SCAN", "program": "our DFT code", "energy_above_hull_meV_per_atom": 87, "magnetic_order": "none"}, "notes_on_the_results": {"notes": ["Within 1.5 eV of the Fermi level the density of states, per eV and atom and averaged over about 0.1 eV, is highest (0.97) at the lower end of that range. Within 1.5 eV of the Fermi level it is lowest (0.23) at +0.80 eV."]}, "run_times": {"this_property": ["Our DFT code, r²SCAN single point with density of states (4 atoms, 10×10×10 k-mesh, 18×18×18 k-mesh for the density of states): 39 s on 4 vCPUs (Intel Xeon)."]}}